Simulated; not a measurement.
{"series": "One layer on GaSe-type GaInTe₂ (Te–Ga–In–Te from the bottom), parallel, on a common lattice", "what_changes": "the upper layer", "about": "These values are gathered from the members' own records, and the series may have further members that aren't given here. A pair of members is compared in the methods that have both. The methods disagree on it if two put it in opposite orders, each by more than any stated margin, and it's otherwise too close to tell if one is within that margin. Signs are counted likewise. A percentage is null where the mean size is within the margin. Agreement between methods doesn't show that they're right.", "quantities": [{"quantity": "the size of the change in the potential's step between the two hollow stackings, in mV", "methods_and_checks": ["Plane-wave PAW DFT in VASP, for free-standing layers with static nuclei, each in its method's own structure. Any values in HSE06 or the RPA are instead single points on the r²SCAN+rVV10 structures. Each layer's type of structure is assumed, and it may never have been made in that form. r²SCAN+rVV10's steps are 10% off measured ones in bilayers and 20% in thicker stacks, for BN and dichalcogenides. It puts MoS₂'s above those of WS₂, MoSe₂ and WSe₂, where the one study of all four puts it lowest. Barriers, binding energies and gaps weren't checked against measurements, and the one wall's width that was is 51% too large. "], "members": [{"member": "GaSe-type GaInTe₂ (Te–Ga–In–Te from the bottom)", "r²SCAN+rVV10": 74.0, "LDA": 114.4, "HSE06-D3(BJ)": 70.8}, {"member": "GaSe-type GaInTe₂ (Te–In–Ga–Te from the bottom)", "r²SCAN+rVV10": 51.5, "LDA": 86.7, "HSE06-D3(BJ)": 52.9}], "agreement": {"margin": 1.0, "all methods": {"on_each_member's_sign": {"agree": 2, "disagree": 0}, "on_each_pair's_order": {"agree": 1, "disagree": 0}}, "LDA against r²SCAN+rVV10": {"on_each_member's_sign": {"agree": 2, "disagree": 0}, "on_each_pair's_order": {"agree": 1, "disagree": 0}, "mean_difference": 37.8, "mean_absolute_difference_as_percent_of_the_mean_size": 60.2, "mean_absolute_difference_in_changes_between_members_as_percent_of_their_mean_size": 23.1}, "HSE06-D3(BJ) against r²SCAN+rVV10": {"on_each_member's_sign": {"agree": 2, "disagree": 0}, "on_each_pair's_order": {"agree": 1, "disagree": 0}, "mean_difference": -0.9, "mean_absolute_difference_as_percent_of_the_mean_size": 3.7, "mean_absolute_difference_in_changes_between_members_as_percent_of_their_mean_size": 20.4}}}, {"quantity": "the barrier to sliding out of the lower hollow, in meV per cell"}, {"quantity": "the binding energy, in meV/Å²"}, {"quantity": "the spacing in the lower hollow, in Å", "methods_and_checks": ["Plane-wave PAW DFT in VASP, for free-standing layers with static nuclei, each in its method's own structure. Any values in HSE06 or the RPA are instead single points on the r²SCAN+rVV10 structures. Each layer's type of structure is assumed, and it may never have been made in that form. r²SCAN+rVV10's steps are 10% off measured ones in bilayers and 20% in thicker stacks, for BN and dichalcogenides. It puts MoS₂'s above those of WS₂, MoSe₂ and WSe₂, where the one study of all four puts it lowest. Barriers, binding energies and gaps weren't checked against measurements, and the one wall's width that was is 51% too large. "], "members": [{"member": "GaSe-type GaInTe₂ (Te–Ga–In–Te from the bottom)", "r²SCAN+rVV10": 3.439, "LDA": 3.144}, {"member": "GaSe-type GaInTe₂ (Te–In–Ga–Te from the bottom)", "r²SCAN+rVV10": 3.444, "LDA": 3.145}], "agreement": {"margin": 0.005, "all methods": {"on_each_member's_sign": {"agree": 2, "disagree": 0}, "on_each_pair's_order": {"agree": 0, "disagree": 0, "too_close_to_tell": 1}}, "LDA against r²SCAN+rVV10": {"on_each_member's_sign": {"agree": 2, "disagree": 0}, "on_each_pair's_order": {"agree": 0, "disagree": 0, "too_close_to_tell": 1}, "mean_difference": -0.297, "mean_absolute_difference_as_percent_of_the_mean_size": 8.6, "mean_absolute_difference_in_changes_between_members_as_percent_of_their_mean_size": null}}}, {"quantity": "the gap in the hollow that is lower in r²SCAN+rVV10, in eV", "methods_and_checks": ["Plane-wave PAW DFT in VASP, for free-standing layers with static nuclei, each in its method's own structure. Any values in HSE06 or the RPA are instead single points on the r²SCAN+rVV10 structures. Each layer's type of structure is assumed, and it may never have been made in that form. r²SCAN+rVV10's steps are 10% off measured ones in bilayers and 20% in thicker stacks, for BN and dichalcogenides. It puts MoS₂'s above those of WS₂, MoSe₂ and WSe₂, where the one study of all four puts it lowest. Barriers, binding energies and gaps weren't checked against measurements, and the one wall's width that was is 51% too large. "], "members": [{"member": "GaSe-type GaInTe₂ (Te–Ga–In–Te from the bottom)", "r²SCAN+rVV10": 1.214, "LDA": 0.811, "HSE06": 1.563}, {"member": "GaSe-type GaInTe₂ (Te–In–Ga–Te from the bottom)", "r²SCAN+rVV10": 1.269, "LDA": 0.841, "HSE06": 1.625}], "agreement": {"margin": 0.02, "all methods": {"on_each_member's_sign": {"agree": 2, "disagree": 0}, "on_each_pair's_order": {"agree": 1, "disagree": 0}}, "LDA against r²SCAN+rVV10": {"on_each_member's_sign": {"agree": 2, "disagree": 0}, "on_each_pair's_order": {"agree": 1, "disagree": 0}, "mean_difference": -0.415, "mean_absolute_difference_as_percent_of_the_mean_size": 33.5, "mean_absolute_difference_in_changes_between_members_as_percent_of_their_mean_size": 45.5}, "HSE06 against r²SCAN+rVV10": {"on_each_member's_sign": {"agree": 2, "disagree": 0}, "on_each_pair's_order": {"agree": 1, "disagree": 0}, "mean_difference": 0.353, "mean_absolute_difference_as_percent_of_the_mean_size": 28.4, "mean_absolute_difference_in_changes_between_members_as_percent_of_their_mean_size": 12.7}}}]}